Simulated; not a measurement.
{"formula": "Ag5AuZn6", "space_group": "Immm", "property": "Mössbauer parameters", "of": {"nucleus": "197Au"}, "method": {"name": "r²SCAN", "program": "dft", "known_error": "Those of linear gold(I) were 11 to 38% too small, and those of square-planar gold(III) up to 1.9 mm/s off, most of all where the measured one is near zero."}, "notes": ["Spin–orbit coupling is left out, which can move the gradients at and beside Au. In our tests it moved some heavy elements' by next to nothing, and Bi's in Bi₂Se₃ by over half.", "The line was fitted to shifts from −1.47 to +2.45 mm/s, so one outside that range may be further off."], "values": {"sites": {"Au": {"isomer_shift_mm_per_s": null, "quadrupole_splitting_mm_per_s": 0.23}}}, "structure": {"cell": {"a": 4.366, "b": 6.515, "c": 13.092}, "sites": [["Ag", "2a", 0, 0, 0], ["Ag", "4i", 0, 0, 0.3275], ["Ag", "4j", 0.5, 0, 0.1648], ["Au", "2d", 0.5, 0, 0.5], ["Zn", "4h", 0, 0.2437, 0.5], ["Zn", "8l", 0, 0.2533, 0.165]], "relaxed_in": "r²SCAN", "starting_structure": "a calculated one from the Alexandria database"}, "ground_state": {"method": "r²SCAN", "program": "dft", "energy_above_hull_meV_per_atom": 14, "magnetic_order": "none"}, "notes_on_the_results": {"notes": ["The parameters are for atoms at rest. Velocities are for the γ ray of 77.3 keV. The splitting has the sign of eQVzz, for the ground level's tabulated quadrupole moment Q of +547 mb (Stone, IAEA, INDC(NDS)-0833, 2021).", "At Au the isomer shift comes out as +2.65 mm/s.", "At Au, a coarser mesh of k-points changes the quadrupole splitting by 0.08 mm/s.", "So its gradient, in 10²¹ V/m², isn't given as a value: Vzz = +2.11 along b and η = 0.39.", "By Löwdin's projections in the DFT code, Au's d orbitals hold 9.78 electrons, and dxy + dx²−y² − (dxz + dyz)/2 − dz² is 0.00, with z along the axis of Vzz. These counts move charge from anions to cations, so they compare only between sites with like neighbours, and to about 0.03 electron. A positive imbalance makes Vzz more positive, but uneven p orbitals, which aren't counted, often outweigh it.", "The isomer shift is against a source in Pt, from the density at the nucleus by a straight line that is fitted to the measured shifts of 12 sites. It misses those by nearly a fifth of their range, so the shift isn't given as a value.", "The remaining notes are on the crystal's structure and ground state.", "The crystal's relaxation began in space group C2/m with 12 atoms in the primitive cell, and ended within 0.03 Å of the higher symmetry of space group Immm."]}, "run_times": {"this_property": ["r²SCAN single point with electric field gradients (12 atoms, 1,024 k-points): 18 s on 16 vCPUs (Intel Xeon).", "r²SCAN single point with electric field gradients on a coarser k-mesh as a check (12 atoms, 480 k-points): 90 s on 4 vCPUs (Intel Xeon).", "r²SCAN single point (12 atoms, 480 k-points): 21 s on 16 vCPUs (AMD EPYC).", "Together these used 16 vCPU-minutes."]}}